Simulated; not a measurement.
{"formula": "WPt", "space_group": "Pmma", "property": "phonon-limited electrical resistivity", "method": {"name": "Harmonic phonons and their coupling to the electrons by linear response in PBEsol, with spin–orbit coupling, and then the Boltzmann equation, whose result our own script scales to the converged plasma energy", "program": "dft", "known_error": "In our tests on 16 heavy metals it gave 0.6 to 1.3 times the measured resistivities, and typically 0.85 times."}, "notes": ["Its metals are perfectly ordered here, and a real alloy of them may not be. The resistivity is the ordered model's. Scattering by disorder is left out, and can far outweigh the phonons', so the disordered alloy's may be many times higher.", "The mesh of phonons stands for a supercell 13 Å wide. The electrons' smearing of 0.4 eV, with which the phonons were calculated, can hide a weak charge-density wave. For the sums over the Fermi surface, the phonons and their coupling were interpolated onto a much denser mesh.", "The resistivity that is given without an axis is the inverse of the conductivity's mean over directions, the mean free path is a mean too, and the plasma energy a root mean square.", "In our tests on 19 superconductors, which were without spin–orbit coupling, λ in PBEsol missed the value inferred from experiment by a factor of 1.4 on average.", "It's in PBEsol since we don't run r²SCAN's linear response with spin–orbit coupling."], "caution": "Some of these results are doubtful; see the notes after them.", "structure": {"cell": {"a": 4.485, "b": 2.74, "c": 4.963}, "sites": [["W", "2e", 0.25, 0, 0.1626], ["Pt", "2f", 0.25, 0.5, 0.6626]], "relaxed_in": "r²SCAN", "starting_structure": "a calculated one from the Alexandria database"}, "values": {"resistivity_300K_microohm_cm": 21, "resistivity_by_axis_300K_microohm_cm": {"a": 19, "b": 14, "c": 48}, "resistivity_rise_300K_percent_per_K": 0.36, "resistivity_77K_microohm_cm": 3.2, "resistivity_of_8nm_wire_along_best_of_three_axes_300K_microohm_cm": 17, "current_weighted_mean_free_path_300K_nm": 5.6, "drude_lifetime_300K_fs": 10, "electronic_thermal_conductivity_by_wiedemann_franz_300K_W_per_m_K": 35, "plasma_energy_eV": 4.8, "plasma_energy_by_axis_eV": {"a": 4.8, "b": 6.1, "c": 2.9}, "root_mean_square_fermi_speed_1e6_m_per_s": 0.43, "states_of_both_spins_at_fermi_level_per_eV_per_atom": 0.72, "electron_phonon_coupling_lambda": 0.39, "transport_electron_phonon_coupling": 0.44, "phonon_energy_below_which_half_of_the_transport_coupling_lies_meV": 18, "phonon_energy_below_which_half_of_the_resistivity_at_77K_lies_meV": 16}, "ground_state": {"method": "r²SCAN", "program": "dft", "energy_above_hull_meV_per_atom": 18, "magnetic_order": "none"}, "notes_on_the_results": {"notes": ["The values aren't for the structure given, but for the one to which it relaxes again in PBEsol without spin–orbit coupling, where its volume is 1.3% smaller.", "The density of states is averaged over much less than 0.1 eV, and a mean over that range differs from it.", "In μΩ cm, the resistivity is 1207 times the transport coupling, λ_tr, over the square of the plasma energy in eV, times 0.96 for how fully 300 K excites the phonons, and times 0.94 for the rest: the current favours the states that scatter least, and the bands change within kT of the Fermi level. The rise with temperature and the value at 77 K are by Ziman's formula, which at 77 K lay 10 to 80% above the full Boltzmann equation in our tests.", "The wire is a square one along b, the best of three directions at right angles, whose walls scatter every electron diffusely. Wires in other directions may differ: in our two tests on cubic metals, they gave up to 7% more in NiAl, and about twice as much in ReO₃.", "The mean free path isn't scaled to the converged plasma energy, and its convergence with the mesh for the Fermi surface wasn't checked. With an eighth of the points on the mesh for the Fermi surface, the resistivity comes out 2% lower, and changes by up to 4% along single directions, and the wire's differs by 4%. The full mesh's density of states is within 3% of the converged one. The phonons' own mesh wasn't refined. The phonons were calculated directly at none of the wavevectors that would double the primitive cell, so an instability there could be missed."]}, "run_times": {"this_property": ["PBEsol single point (4 atoms, 144 k-points): 4 s on 4 vCPUs (Intel Xeon 6975P-C).", "PBEsol relaxation, 2 runs (4 atoms): 10 s (600 k-points, 6 steps) and 14 s (3,520 k-points, 4 steps) on 4 vCPUs.", "PBEsol+SOC DFPT electron–phonon coupling with its ground state, Boltzmann resistivity and Eliashberg equations (4 atoms, 360 k-points, 45-point q-mesh, 9,720-point fine k- and q-mesh): 29 min on 60 vCPUs (Intel Xeon).", "Together these used 29 vCPU-hours."]}}